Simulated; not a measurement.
{"formula": "Sr2Sc2Sb2S", "space_group": "I4/mmm", "property": "plasma frequency and Fermi velocity", "method": {"name": "r²SCAN+rVV10", "program": "The DFT code and BoltzTraP2 26.3.1", "known_error": "In our tests on 28 metals, its plasma frequencies missed the measured ones by 13% in the median and were mostly too high, most of all in the magnets Fe and FeSn, at 1.7 and 2.6 times the measured."}, "notes": ["BoltzTraP2 interpolated the bands from 264 irreducible k-points. The sums over the Fermi surface are at 300 K, without spin–orbit coupling. The plasma frequency is Drude's, unscreened. All electrons are taken to have one mean free path λ, which isn't calculated. Correlations that make electrons heavier are left out.", "These are the figures of the magnetic order that is given, and can change much with that order."], "caution": "The crystal's structure or ground state is in some doubt; see the notes after the results.", "structure": {"cell": {"a": 4.851, "c": 16.807}, "sites": [["Sr", "4e", 0, 0, 0.1736], ["Sc", "4c", 0, 0.5, 0], ["Sb", "4e", 0, 0, 0.376], ["S", "2a", 0, 0, 0]], "relaxed_in": "r²SCAN+rVV10", "starting_structure": "a calculated one from the Alexandria database"}, "values": {"plasma_frequency_eV": 2.27, "rms_fermi_velocity_1e5_m_per_s": 2.86, "resistivity_times_mean_free_path_1e-16_ohm_m2": 30.7, "lowest_plasma_frequency_eV": 1.38, "highest_plasma_frequency_eV": 2.6, "resistivity_times_mean_free_path_along_best_axis_1e-16_ohm_m2": 24.0, "resistivity_times_mean_free_path_along_worst_axis_1e-16_ohm_m2": 70.4, "spin_polarisation_of_current_percent": 31}, "ground_state": {"method": "r²SCAN+rVV10", "program": "dft", "energy_above_hull_meV_per_atom": 96, "magnetic_order": "ferromagnetic"}, "notes_on_the_results": {"notes": ["The plasma frequency is 2.60 eV in the ab plane and 1.38 along c, with a root mean square of 2.27.", "The resistivity times λ is 24.0 × 10⁻¹⁶ Ω m² in the ab plane and 70.4 along c, with a harmonic mean of 30.7.", "The mean plasma frequency is 1.83 eV for the majority spin and 1.33 eV for the minority spin, which add in squares. In these sums the two spins have 0.55 and 0.13 states per eV and atom, with root-mean-square velocities of 2.57 and 3.89 × 10⁵ m/s. With one relaxation time, the current's spin polarisation is 31%, in favour of the majority spin.", "The remaining notes are on the crystal's structure and ground state.", "DFT often gives a metal weak moments that the real one lacks, so this one's may not be real."]}, "run_times": {"this_property": ["r²SCAN+rVV10 single point with band energies, 5 runs (7 atoms, 400 k-points, spin-polarised): from 11 s (bands at 46 k-points) to 21 s (bands at 320 k-points) on 16 vCPUs, summing to 83 s.", "BoltzTraP2, band interpolation and Boltzmann transport, 3 runs (7 atoms, 10 bands): from 4 s (46 irreducible k-points) to 4 s (264 irreducible k-points) on 4 vCPUs (Intel Xeon), summing to 12 s.", "Together these used 23 vCPU-minutes."]}}